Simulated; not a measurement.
{"film": "amorphous InGaZnO₄ of low density (5.53 g/cm³)", "defect": "one added H", "method": "Plane-wave PAW DFT in VASP 6.6.1, with the potentials In_d, Ga_d_GW, Zn, O and H, at 450 eV, in a periodic amorphous cell of about 72 metal atoms, made self-consistent at the one k-point (¼, ¼, ¼). Each run begins with a rough one in PBEsol, which in a charged cell gives a BRMIX warning, as it starts from neutral atoms. Every run is a single point at a structure that r²SCAN relaxed in our DFT code, in a cell that a learned potential had quenched. A defect's structure is a minimum from a search about one site. It needn't be the lowest there, nor its charge the stable one. The cell has one defect for about 100 O, and a uniform background cancels any charge. Its O are matched to the perfect film's by the least movement, which also names any vacant site, and a distance from the defect is from the nearest of that site and its H. r²SCAN and LAK are meta-GGAs, and HSE06 is a screened hybrid. A shift is a core electron's binding energy, as XPS sees it, less its element's mean in the perfect cell. An initial-state shift has no hole, and is that of the depth of r²SCAN's 1s level, for the metals too. A shift with the hole comes from the cost in total energy of taking an electron from one atom's O 1s, In 3d, Ga 2p or Zn 2p shell and out of the cell, while the valence electrons relax, without spin, and the atoms and the other core electrons are held. That cost less the 1s level's depth is set against its mean over eight O, or two atoms of that metal, drawn at random from the perfect cell, and the difference is added to the initial-state shift. A defect's cell is aligned with the perfect one on the levels of the half of the atoms that lie furthest from the defect. The atoms described are any hydroxyl's O, the nearest metal to any H on metal and, where electrons are trapped, the nearby metal or pair of metals whose spheres gain most s electrons in r²SCAN. Beside an H, those must also match the metals that hold the electrons in our DFT code. If that leaves no O or no metal, the most changed one is added, which is that within 4 Å whose 1s level the defect moves most, up or down. In, Ga and Zn count as bonded to O within 2.65, 2.35 and 2.5 Å, and to H within 2.45, 2.2 and 2.25, and H to O within 1.3.", "film's_making": "The film is modelled by 8 cubic, periodic and stoichiometric cells of 168 atoms, with no surface and no hydrogen of their own. A learned potential cooled each from a melt, at 10 K/ps from 1,900 to 700 K, in a swollen box that it then released, which left it less dense, with wider voids. r²SCAN relaxed the cells to zero pressure, though a cube keeps a shear stress of about 1 GPa, and aged them: it put a vacancy (neutral, and +2) or a proton at each O, or a hydride beside each metal atom, relaxed, undid that and relaxed again, and kept any form that was over 0.04 eV lower with no O–O or metal–metal bond. A wider search can still find lower ones. A sputtered or ALD film isn't made so, and its structure may differ.", "known_errors": "An initial-state shift can have the wrong sign beside a defect: in our first 450 or so defects, r²SCAN's hole added 0.4 to 1.0 eV at a hydroxyl, and took 0.3 to 1.0 eV from a metal with trapped electrons, 0.2 ± 0.1 from a hydride's metal and 0.1 ± 0.2 from an O beside a vacancy. Beside a charged defect that was alone, with no free carriers, the shifts would be roughly 0.2 eV higher for each positive charge and lower for each negative one, which can be 100% of them, and that isn't added. The few drawn atoms leave the zero of the shifts with a hole unsure by about 0.04 eV, or 8% of a shift of 0.5 eV. In five defects' cells, a cutoff of 600 eV or four k-points moved r²SCAN's shifts by at most 0.01 eV, or 2% of their mean size. Between gases, such shifts were within about 5% of those of PySCF with all electrons, though each metal had only two or three gases. No larger cell was tried, and no second code has repeated a film.", "lab_check": "Against hydroxyls' measured O 1s shifts in eight crystalline hydroxides and oxyhydroxides, r²SCAN's were 14% (0.16 eV) off on average, mostly too small, which passes our bar of 25%. LAK's and HSE06's were 12% off. In amorphous InGaZnO₄, ZnGa₂O₄ and ZnAl₂O₄, seven separations of O 1s from a metal's line, less the same in that metal's own oxide, were 92% (0.23 eV) off in r²SCAN, which misses that bar, though the sources themselves scatter by 0.1 to 0.3 eV. The shifts of metal–metal bonds in GaSe and InSe had the right sign and were 33% too small, but are too few for a test. No shift at a vacancy or a hydride was checked.", "series": "XPS shifts: added H atoms in amorphous InGaZnO₄ of low density (5.53 g/cm³)", "cell": {"name": "cell 6, site 78", "atoms_with_no_defect": "In24 Ga24 Zn24 O96", "side_Å": 13.27, "film's_density_g/cm³": 5.53}, "charge": "−1", "hydrogen_is": "a hydroxyl", "atoms_within_4_Å_of_the_defect_or_described_below,_by_their_numbers_in_this_cell,_xyz_in_Å": "H 168: 0.00 0.00 0.00; O 155: 0.20 -0.95 0.14; O 115: 0.77 1.79 -0.28; Ga 30: 2.02 -0.88 0.76; Ga 36: -1.32 -2.02 -0.31; O 98: -2.17 1.56 0.49; O 88: 1.78 0.45 2.03; O 157: -1.89 -1.02 -1.73; O 126: 2.77 -0.50 -0.94; Ga 31: 2.27 1.40 -1.32; O 78: 0.94 0.16 -2.85; Ga 27: -0.89 0.02 -2.88; Ga 42: 1.79 2.16 1.29; In 1: -1.07 2.94 -0.64; In 0: 0.06 -0.59 3.18; In 9: -2.78 0.11 1.95; O 103: -2.86 -1.74 0.66; O 152: -1.38 1.82 -2.67; O 97: -0.69 -3.71 -0.17; O 108: 2.54 -2.34 1.64; In 20: 2.04 -1.69 -2.81; O 91: 3.28 2.23 0.13; Zn 51: -3.81 -0.68 -0.86", "about_this_form": ["A wider search in r²SCAN has since found a lower form at this site and charge.", "Its H is bonded as at charge +1, and metals nearby trap the two further electrons. Except in Ga-rich films with no In, such forms nearly always lie over their site's form at +1 in HSE06, even with the Fermi level at the conduction edge.", "The film doesn't go back once this defect is undone, so its changes include a lasting rearrangement."], "atoms": [{"line": "O 1s of atom 155", "is": "a hydroxyl's O", "neighbours_(and_how_many_O_each_metal_has)": "Ga at 1.92 Å (4 O), Ga at 1.92 Å (4 O); H at 0.983 Å", "from_the_defect_Å": 0.98, "in_the_perfect_film": "Ga at 1.83 Å (4 O), Ga at 2.01 Å (5 O), Zn at 2.27 Å (4 O), In at 2.46 Å (6 O)", "moved_from_there_Å": 1.09, "initial-state_shift_in_r²SCAN_eV": 1.28, "of_which_the_change_from_the_perfect_film_eV": 1.7, "shift_with_the_hole_eV": {"r²SCAN": 1.92, "LAK": 2.07, "HSE06": 1.95}}, {"line": "In 3d of atom 0", "is": "a metal with a share of the trapped electrons", "neighbours": "O at 2.11, 2.25 and 2.32 Å; nearest metal Ga at 3.12 Å", "from_the_defect_Å": 3.23, "in_the_perfect_film": "O at 2.06, 2.07, 2.12, 2.20 and 2.43 Å; nearest metal Ga at 3.06 Å", "moved_from_there_Å": 0.4, "s_electrons_gained_in_r²SCAN": 0.21, "initial-state_shift_in_r²SCAN_eV": 0.37, "of_which_the_change_from_the_perfect_film_eV": -0.02, "shift_with_the_hole_eV": {"r²SCAN": -0.4, "LAK": -0.36, "HSE06": -0.47}}], "other_atoms_within_4_Å": {"columns": "the atom (and its neighbours), its distance from the defect in Å, its initial-state shift in r²SCAN, and the change in that from the perfect film, in eV", "rows": ["O 115 (InGa2) 1.97 0.26 0.10", "Ga 30 (4 O) 2.33 0.67 0.60", "Ga 36 (4 O, was 5 O) 2.44 0.24 0.71", "O 98 (In3, was In2Ga) 2.72 -1.03 -0.75", "O 88 (InGa2) 2.74 0.34 0.00", "O 157 (Ga2Zn) 2.76 -0.07 0.29", "O 126 (InGa2Zn) 2.96 1.30 0.44", "Ga 31 (4 O, was 5 O) 2.98 0.63 0.26", "O 78 (In2Ga, was In2Ga2) 3.01 0.40 0.16", "Ga 27 (4 O) 3.01 0.10 0.15", "Ga 42 (4 O) 3.09 0.46 0.15", "In 1 (6 O, was 5 O) 3.20 -0.60 -0.56", "In 9 (5 O, was 6 O) 3.39 0.10 0.15", "O 103 (In2GaZn) 3.41 0.05 0.77", "O 152 (InGa2) 3.51 -0.02 -0.10", "O 97 (InGaZn) 3.78 0.35 0.67", "O 108 (InGaZn) 3.83 0.13 0.36", "In 20 (5 O, was 6 O) 3.86 0.53 0.39", "O 91 (InGa2) 3.96 0.23 0.16", "Zn 51 (5 O) 3.97 -0.45 0.22"]}, "initial-state_shifts_in_r²SCAN_of_the_cell's_95_O_other_than_a_hydroxyl's": {"mean_change_from_the_perfect_film_of_the_11_within_4_Å_eV": 0.19, "greatest_eV": {"here": 1.3, "at_the_same_sites_in_the_perfect_film": 0.86}, "number_over_+0.8_eV": {"here": 3, "at_the_same_sites_in_the_perfect_film": 1}}, "rough_addition_to_the_shifts_beside_the_defect_if_it_were_alone,_with_no_background_or_free_carriers,_as_a_point_charge_in_the_film's_calculated_static_permittivity_eV": -0.23, "mean_seconds_for_one_hole_on_16_vCPUs,_with_the_last_two_starting_from_r²SCAN's_orbitals": {"the start in PBEsol": 234, "r²SCAN": 358, "LAK": 444, "HSE06": 2485}, "run_times": ["r²SCAN ground state, with core levels and field gradients, in VASP, 2 runs (168 to 169 atoms): 639 to 847 s each on 16 vCPUs (AMD EPYC, Intel Xeon).", "single points with a core hole in r²SCAN, then LAK, then HSE06, in VASP, 2 runs (169 atoms): 3,066 to 3,978 s each on 16 vCPUs (AMD EPYC, Intel Xeon).", "LAK ground state, with core levels and field gradients, in VASP (169 atoms): 1,354 s on 16 vCPUs (AMD EPYC).", "HSE06 ground state, with core levels and field gradients, in VASP (169 atoms): 3,764 s on 16 vCPUs (AMD EPYC)."]}